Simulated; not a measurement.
{"formula": "Y2Te2Se", "space_group": "Ibam", "property": "orbital make-up of the electronic states", "method": {"name": "r²SCAN+rVV10, with Löwdin's projections of the states", "program": "our DFT code", "known_error": "In our tests on 61 crystals, our DFT code and VASP agreed within 0.05 eV on a centre and 1 point on a share nine times in ten, but another choice of orbitals often changes a share by 10 to 60% of itself, and typically moves a centre by 0.1 eV, or by 0.3 for an early metal's d and 0.7 for a metal's p."}, "notes": ["Our DFT code projects the states on free atoms' orbitals, made orthogonal by Löwdin's method, and our own script averages over energy, so counts and shares are approximate.", "A shell's centre is the mean energy of the middle 80% of its filled states, over all its element's atoms, and its marks are the means around their 10% and 90% points. Its count includes its share of the bonds, so a formally empty shell has one too.", "Energies are from the valence-band top, and states are counted down to −17 eV. A shell may have gaps between its marks, so its centre is a mean and needn't be a level. Weight in a distant band can pull a mark far out, and the centre too.", "The shares of the highest filled and the lowest empty state are means over any states that are degenerate with them. Those within 0.3 eV can differ, since a flatter band nearby can outweigh that state.", "The rest of the states lies in shells that aren't named, such as most elements' outer s, or in no orbital, as between the atoms. Most metals' empty p shells aren't projected on, so their neighbours' counts and shares take in part of that weight.", "The d shell of Y is wide enough to take in part of the neighbours' states, so its weight in the filled states can be too high.", "These states are calculated without spin–orbit coupling, which would split Se 4p and Te 5p, and could mix or swap the make-up of the band edges."], "caution": "The crystal's structure or ground state is in some doubt; see the notes after the results.", "structure": {"cell": {"a": 8.115, "b": 11.53, "c": 6.517}, "sites": [["Y", "8j", 0.2433, 0.1024, 0], ["Te", "8j", 0.126, 0.3519, 0], ["Se", "4a", 0, 0, 0.25]], "relaxed_in": "r²SCAN+rVV10", "starting_structure": "a calculated one from the Alexandria database"}, "values": {"filled_shells": {"Y 4d": {"electrons_per_atom": 1.8, "centre_eV": null, "lower_mark_eV": null, "upper_mark_eV": -1.4}, "Te 5s": {"electrons_per_atom": 1.7, "centre_eV": -11.1, "lower_mark_eV": -11.5, "upper_mark_eV": -10.4}, "Te 5p": {"electrons_per_atom": 4.7, "centre_eV": -2.64, "lower_mark_eV": -4.2, "upper_mark_eV": -1.3}, "Se 4p": {"electrons_per_atom": 4.7, "centre_eV": -3.02, "lower_mark_eV": -4.6, "upper_mark_eV": -1.1}}, "shares_within_0.3_eV_of_the_valence_band_top_percent": {"Se 4p": 57, "Te 5p": 24, "Y 4d": 16, "the rest": 2}, "shares_within_0.3_eV_of_the_conduction_band_bottom_percent": {"Y 4d": 93, "Te 5p": 2, "the rest": 4}, "shares_of_the_highest_filled_state_percent": {"Te 5p": 47, "Se 4p": 42, "Y 4d": 9, "the rest": 2}, "shares_of_the_lowest_empty_state_percent": {"Y 4d": 96, "the rest": 4}}, "ground_state": {"method": "r²SCAN+rVV10", "program": "our DFT code", "energy_above_hull_meV_per_atom": 88, "magnetic_order": "none"}, "notes_on_the_results": {"notes": ["Part of Y 4d lies far down, among the s bands, which pull its lower mark down to −10.0 eV, and can pull its centre too, which comes out at −3.42 eV, so neither is given as a value.", "The remaining notes are on the crystal's structure and ground state.", "In r²SCAN+rVV10, a gap as narrow as this crystal's is often half the real one, or less."]}, "run_times": {"this_property": ["Our DFT code, r²SCAN+rVV10 single point with density of states (10 atoms, 7×7×7 k-mesh, 11×11×11 k-mesh for the density of states): 51 s on 16 vCPUs (AMD EPYC)."]}}